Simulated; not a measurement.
{"formula": "Ca2Co5Ge4", "space_group": "Fmmm", "property": "electric field gradients and quadrupole couplings", "method": {"name": "r²SCAN", "program": "dft", "known_error": "In our tests on 74 crystals, none a known magnet or with a U, 83 quadrupole couplings lay typically 10% from the measured ones, but small ones can be far off, and in four salts with nearly degenerate d orbitals Fe's Mössbauer splittings were mostly 1.6 to 3 times too large."}, "notes": ["The gradients are for atoms at rest. Vzz is the tensor's principal value of largest size. A coupling is the size of eQVzz/h, for the isotope's tabulated quadrupole moment Q (Stone, IAEA, INDC(NDS)-0833, 2021). A site's number counts its element's sites in the structure's order.", "The gradients are those of the magnetic state, whose order, uneven filling of the orbitals or slight distortion can give a site a gradient or an asymmetry that the structure's symmetry forbids. Where it makes a site's atoms differ, the largest is given. An NQR line leaves out the hyperfine field of that order, which would split it.", "The remaining notes are on the crystal's structure and ground state.", "r²SCAN puts the magnetic metals Cr, Fe and Co too low in energy beside many of their compounds, so one that has been made can seem unstable, most of all where that element is among its competing phases.", "r²SCAN can give a metal moments that are too large, or that the real one lacks, and can choose the wrong order."], "caution": "Some of these results are doubtful; see the notes after them.", "structure": {"cell": {"a": 5.508, "b": 9.701, "c": 13.181}, "sites": [["Ca", "8i", 0, 0, 0.3679], ["Co", "4a", 0, 0, 0], ["Co", "8e", 0.25, 0.25, 0], ["Co", "8f", 0.25, 0.25, 0.25], ["Ge", "16m", 0, 0.1521, 0.1313]], "relaxed_in": "r²SCAN", "starting_structure": "a calculated one from the Alexandria database"}, "values": {"sites": {"Ca": {"Vzz_1e21_V_per_m2": 1.63, "asymmetry": 0.49, "isotope": "43Ca", "quadrupole_coupling_size_MHz": 1.61, "highest_NQR_line_MHz": 0.337}, "Co1": {"Vzz_1e21_V_per_m2": 2.21, "asymmetry": 0.43, "Vzz_axis": "along b", "isotope": "59Co", "quadrupole_coupling_size_MHz": 22.4, "highest_NQR_line_MHz": 4.72}, "Co2": {"Vzz_1e21_V_per_m2": 5.84, "asymmetry": 0.99, "isotope": "59Co", "quadrupole_coupling_size_MHz": 59.3, "highest_NQR_line_MHz": 11.4}, "Co3": {"Vzz_1e21_V_per_m2": -4.67, "asymmetry": 0.7, "Vzz_axis": "along b", "isotope": "59Co", "quadrupole_coupling_size_MHz": 47.4, "highest_NQR_line_MHz": 9.62}, "Ge": {"Vzz_1e21_V_per_m2": -10.7, "asymmetry": 0.99, "isotope": "73Ge", "quadrupole_coupling_size_MHz": 50.9, "highest_NQR_line_MHz": 7.76}}}, "ground_state": {"method": "r²SCAN", "program": "dft", "energy_above_hull_meV_per_atom": 125, "magnetic_order": "antiferromagnetic"}, "notes_on_the_results": {"notes": ["By Löwdin's projections, Co1's d orbitals hold 8.05 electrons, and dxy + dx²−y² − (dxz + dyz)/2 − dz² is +0.15, with z along the axis of Vzz; Co2's d orbitals hold 7.91 electrons, and dxy + dx²−y² − (dxz + dyz)/2 − dz² is +0.16, with z along the axis of Vzz; Co3's d orbitals hold 7.98 electrons, and dxy + dx²−y² − (dxz + dyz)/2 − dz² is −0.30, with z along the axis of Vzz. These counts move charge from anions to cations, so they compare only between sites with like neighbours, and to about 0.03 electron. A positive imbalance makes Vzz more positive, but uneven p orbitals, which aren't counted, often outweigh it.", "At Ca and Ge, a coarser mesh of k-points may change the gradient by up to a quarter, or by 0.04 × 10²¹ V/m² where it is small.", "Where the asymmetry is near 1, Vzz's sign and axis say little.", "The remaining notes are on the crystal's structure and ground state.", "Against the structure on which the magnetic orders were first compared, the lowest one's relaxation strains the crystal by up to 3.5%."]}, "run_times": {"this_property": ["r²SCAN single point with electric field gradients, 2 runs (22 atoms, spin-polarised): 66 s (252 k-points) and 3.0 min (540 k-points) on 16 vCPUs (AMD EPYC).", "r²SCAN single point (22 atoms, 240 k-points, spin-polarised): 2.3 min on 16 vCPUs (AMD EPYC).", "Together these used 1.7 vCPU-hours."]}}